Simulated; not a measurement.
{"formula": "Ni2PdCu3", "space_group": "R-3m", "property": "magnetocrystalline anisotropy and orbital moments", "method": {"name": "r²SCAN with spin–orbit coupling, in the projected form, by second variation, summed by tetrahedra, without the spins' canting", "program": "dft", "known_error": "On 20 ferromagnetic metals in our tests, given their measured structures and orders, it had the measured easy direction for 16 and the anisotropy constant within a factor of two for 10, but another order can reverse its sign. r²SCAN has no unique form for spins that can tilt. On 60 random magnets with small cells, in the DFT code but with smearing, older PAW data and coarser k-meshes, the spin–orbit part in its multicollinear form, which we trust less, differed from the projected form's by a median of 21%, and had the other sign for 6."}, "notes": ["The anisotropy is for 0 K, and includes the dipolar energy. We haven't tested the orbital moments against measurements.", "An element's sites are numbered as they come in the structure.", "The remaining notes are on the crystal's structure and ground state.", "r²SCAN can give a metal moments that are too large, or that the real one lacks, and can choose the wrong order."], "caution": "Some of these results are doubtful; see the notes after them.", "structure": {"cell": {"a": 5.091, "c": 18.892}, "sites": [["Ni", "3a", 0, 0, 0], ["Ni", "9e", 0.5, 0, 0], ["Pd", "6c", 0, 0, 0.2219], ["Cu", "18h", 0.1651, 0.8349, 0.5583]], "relaxed_in": "r²SCAN", "starting_structure": "a calculated one from the Alexandria database"}, "values": {"anisotropy_constant_MJ_per_m3": -0.043, "anisotropy_energy_meV_per_magnetic_atom": -0.0094, "easy_plane_at_right_angles_to": "c", "direction_is_clear_of_the_k_point_error": false, "spin_magnetisation_T": 0.23, "orbital_moments_μB": {"spins along c": {"Ni1": 0.056, "Ni2": 0.058, "Pd": 0.007}, "spins along a": {"Ni1": 0.052, "Ni2": 0.058, "Pd": 0.004}}}, "ground_state": {"method": "r²SCAN", "program": "dft", "energy_above_hull_meV_per_atom": 79, "magnetic_order": "ferromagnetic", "kind_of_order_is_decided_in_this_method": false}, "notes_on_the_results": {"notes": ["Spin–orbit coupling is added to the collinear state by second variation. In r²SCAN the spin moments within atomic spheres are Ni1 0.64, Ni2 0.75, Pd 0.07 μB.", "The spins come out lying in the plane at right angles to c. Along c they cost 0.0094 meV per magnetic atom more, so K = −0.043 MJ/m³, to within about 0.022 from the k-points and how they are summed. K is too near its error, so which direction is easier isn't settled.", "In meV per magnetic atom, the energy along a less that along c is made of −0.0102 from spin–orbit coupling in second variation with smearing, +0.0084 from removing the smearing and −0.0076 from the dipolar fields between the atoms (without a sample's shape). Half the change in each element's spin–orbit energy is Ni −0.0431, Pd +0.0344, Cu −0.0030. That splits what two elements cause together equally between them, and would add up to the first part if second order were exact. The shares leave out what removing the smearing adds, so they are at best a rough guide to which element causes the anisotropy.", "Orbital moments are means over a site's atoms, projected on orthogonalised (Löwdin) atomic orbitals, in second variation, and positive where parallel to the atom's spin.", "The anisotropy field 2|K|/M would be 0.47 T, but no field, magnetic hardness or energy product is given as a value, since K's sign isn't settled.", "The elements' parts nearly cancel, so second variation may be far off a self-consistent result.", "The dipolar part is summed over the spin density of the run without spin–orbit coupling. It leaves out each atom's field on itself, taking an atom to be all the points that lie nearest to it. With touching spheres as the atoms, it would be −0.0074 meV per magnetic atom, in place of −0.0076.", "In its projected form, r²SCAN sees the spin density only along the direction that is being tested, so a tilt of the spins away from that direction has no exchange field. Symmetry lets the spins cant when they lie along some of these directions. The projected form leaves out the energy of that canting, which can exceed the whole anisotropy, and reverse its sign.", "The finest k-mesh has 2,560 points. The directions' energies are summed on it by tetrahedra, which have no smearing but converge more slowly with the k-mesh. The density, the spin and orbital moments and the elements' shares have a Gaussian smearing of 0.1 eV. The PAW data and the cutoff, of 528 eV, are the defaults of the DFT code.", "The remaining notes are on the crystal's structure and ground state.", "The magnetic order is undecided, since the lowest states are too close to rank with confidence."]}, "run_times": {"this_property": ["r²SCAN single point (12 atoms, 320 k-points, spin-polarised): 40 s on 4 vCPUs (Intel Xeon).", "NumPy and SciPy, dipolar sum over the spin density: 8 s on 4 vCPUs (Intel Xeon).", "r²SCAN single point with force-theorem magnetic anisotropy, continued from the converged state (12 atoms, 320 k-points, 2,560-point k-mesh for the non-self-consistent bands, spin-polarised): 4.6 min on 4 vCPUs (Intel Xeon).", "Together these used 22 vCPU-minutes."]}}